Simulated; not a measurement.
{"formula": "SrHfO3", "space_group": "Pnma", "property": "the band gap in the modified Becke–Johnson potential, a semilocal stand-in for a hybrid", "method": {"name": "the mBJ potential, starting from the crystal as relaxed in r²SCAN", "program": "VASP 6.6.1", "run_in": "mBJ", "in_general": "Tran and Blaha's potential (2009) is made for gaps. It is self-consistent on the ground state's structure and magnetic order, without spin–orbit coupling. In our tests against measured gaps, it erred by 0.2 eV without bias for 29 common s–p semiconductors, where r²SCAN was 0.55 too low. mBJ averaged 0.7 too low for wide-gap insulators, 0.4 for empty d shells and 1.3 for copper(I). Open d shells can be far off. VASP gives the potential and its levels, and our own scripts find the band edges.", "caveats": ["The authors of mBJ fitted its two parameters to the measured band gaps of 23 solids, and this crystal may have been among them."]}, "structure": {"cell": {"a": 5.798, "b": 8.164, "c": 5.768}, "sites": [["Sr", "4c", 0.0264, 0.25, 0.4943], ["Hf", "4a", 0, 0, 0], ["O", "4c", 0.4849, 0.25, 0.5694], ["O", "8d", 0.2176, 0.5365, 0.7175]], "relaxed_in": "r²SCAN", "starting_structure": "a calculated one from the Materials Project"}, "values": {"band_gap_in_mBJ_in_eV": 5.98, "excess_of_the_least_direct_gap_over_the_band_gap_in_mBJ_in_eV": 0.06}, "notes_on_the_results": {"notes": ["Band gap in mBJ, by VASP, on the structure that r²SCAN gave: 5.98 eV, indirect, from the zone-boundary point k = (0.5, 0, 0.5) to Γ. The least direct gap is 6.04 eV, at Γ. Here k is in the reciprocal axes of the conventional cell.", "The potential's strength c, which follows from the cell's mean of |∇ρ|/ρ, is 1.41. Becke and Johnson's own potential has c = 1.", "Band gap in r²SCAN itself, by our DFT code in the ground state: 4.78 eV, direct, at Γ."]}, "run_times": {"this_calculation": ["VASP, mBJ ground state and band-edge search (20 atoms, 36 k-points): 7.4 min on 16 vCPUs (AMD EPYC)."]}}